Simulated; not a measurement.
{"formula": "CaFeIrSi2", "space_group": "I-4m2", "property": "relaxed structure and formation energy", "method": {"name": "r²SCAN", "program": "dft", "known_error": "On magnetic metals in our tests, it missed measured formation enthalpies by 0.08 eV per atom and volumes by 2% on average. Its competing phases and elements may have used any of our builds. Put on one zero, their energies agreed within 0.13 meV per atom in nine of ten, but about one magnetic run in fifty ended in another state."}, "notes": ["A learned potential took the relaxation's first steps, and DFT finished it. No distortion of lower symmetry was looked for, except any that an order of spins or orbitals brings, so the crystal may be unstable against one.", "The values with spin–orbit coupling rest on a further run, with no atom moved and the spins started along c. All the others leave it out.", "The hull is built from a list of measured and predicted phases of these elements, in the same method. Most of those were relaxed by a learned potential and then loosely by DFT, which in a few left the potential's cell as it was.", "In our tests the cohesive energies of 22 transition metals missed by 0.4 eV per atom on average, and a compound carries its elements' errors in proportion.", "The states at the Fermi level are averaged over about 0.1 eV.", "Our list of phases has no other structure of this formula, so none was compared.", "r²SCAN puts the magnetic metals Cr, Fe and Co too low in energy beside many of their compounds, so one that has been made can seem unstable, most of all where that element is among its competing phases. In our tests, the formation energies of CoSb, Co₂P, Zr₂Co, HfCo₂, FeGe, FeSi and Cr₃Si lay about 0.1 to 0.2 eV per atom above measured ones, but those of Pt's alloys with Cr or Fe (CrPt₃, FePt, FePt₃ and Fe₃Pt) lay about as far below.", "r²SCAN can give a metal moments that are too large, or that the real one lacks, and can choose the wrong order."], "caution": "Some of these results are doubtful; see the notes after them.", "structure": {"cell": {"a": 4.008, "c": 10.112}, "sites": [["Ca", "2a", 0, 0, 0], ["Fe", "2c", 0, 0.5, 0.25], ["Ir", "2d", 0, 0.5, 0.75], ["Si", "4e", 0, 0, 0.375]], "relaxed_in": "r²SCAN", "before_relaxation": {"source": "a calculated one, made by putting other elements into a structure from the Materials Project or the Crystallography Open Database and relaxing it with the learned potential PET-OMat", "space_group": "I-4m2", "cell": {"a": 4.066, "c": 9.851}, "sites": [["Ca", "2a", 0, 0, 0], ["Fe", "2c", 0, 0.5, 0.25], ["Ir", "2d", 0, 0.5, 0.75], ["Si", "4e", 0, 0, 0.3692]]}}, "values": {"formation_energy_eV_per_atom": -0.681, "energy_above_hull_meV_per_atom": 23, "cohesive_energy_eV_per_atom": 5.32, "band_gap_eV": 0.0, "states_at_fermi_level_per_eV_per_atom": 0.38, "unenhanced_sommerfeld_coefficient_mJ_per_K2_per_mol_of_atoms": 0.9, "density_g_per_cm3": 7.04, "volume_Å3_per_atom": 16.25, "magnetic_order": "antiferromagnetic", "kind_of_order_is_decided_in_this_method": true, "net_moment_μB_per_formula_unit": 0.0, "formation_energy_with_spin_orbit_eV_per_atom": -0.674, "band_gap_with_spin_orbit_eV": 0.0, "states_at_fermi_level_with_spin_orbit_per_eV_per_atom": 0.39, "dimensions_of_bonding": 3, "is_polar": false, "nearest_neighbours_Å": {"Fe–Si": 2.37, "Ir–Si": 2.37, "Ca–Si": 3.1}, "neighbours": {"Ca": "8 Si at 3.10 Å, 4 Fe at 3.23 Å and 4 Ir at 3.23 Å", "Fe": "4 Si at 2.37 Å, 4 Ir at 2.83 Å and 4 Ca at 3.23 Å", "Ir": "4 Si at 2.37 Å, 4 Fe at 2.83 Å and 4 Ca at 3.23 Å", "Si": "2 Fe at 2.37 Å, 2 Ir at 2.37 Å, 1 Si at 2.53 Å and 4 Ca at 3.10 Å"}, "lowest_mixture_of_other_formulas": [{"formula": "CaIr2Si2", "space_group": "I4/mmm", "share_of_atoms": 0.5, "formation_energy_eV_per_atom": -1.022, "structure_is_by_analogy": true}, {"formula": "CaSi", "space_group": "Cmcm", "share_of_atoms": 0.2, "formation_energy_eV_per_atom": -0.609, "structure_is_from": "the Materials Project"}, {"formula": "Fe3Si", "space_group": "Pm-3n", "share_of_atoms": 0.2, "formation_energy_eV_per_atom": -0.217, "structure_is_from": "our own calculations"}, {"formula": "FeSi", "space_group": "P2_13", "share_of_atoms": 0.1, "formation_energy_eV_per_atom": -0.276, "structure_is_from": "the Materials Project"}], "energy_above_that_mixture_meV_per_atom": 23}, "notes_on_the_results": {"notes": ["The formation energy is relative to fcc Ca, ferromagnetic bcc Fe, fcc Ir and diamond Si.", "The Fe₃Si in the mixture lies 15 meV per atom below a measured form, which is in space group Fm-3m (COD 9015475).", "In its magnetic order, a distortion strains the crystal by up to 0.6% and shifts atoms by up to 0.02 Å, which is averaged out in the structure that is given."]}, "run_times": {"relaxation_and_ground_state": ["r²SCAN single point, 13 runs: from 8 s (5 atoms, 576 k-points, light settings) to 67 s (10 atoms, 288 k-points, spin-polarised, light settings) on 4 vCPUs (AMD EPYC), summing to 5.0 min.", "r²SCAN single point, 4 runs (10 atoms, spin-polarised): from 14 s (288 k-points, light settings) to 30 s (576 k-points) on 16 vCPUs (AMD EPYC), summing to 81 s.", "r²SCAN relaxation, 4 runs (5 atoms): from 16 s (512 k-points, 6 steps) to 33 s (512 k-points, spin-polarised, 7 steps) on 4 vCPUs (AMD EPYC), summing to 95 s.", "r²SCAN relaxation, 3 runs (spin-polarised): from 12 s (5 atoms, 1,125 k-points, 4 steps) to 23 s (10 atoms, 240 k-points, 6 steps) on 16 vCPUs (AMD EPYC), summing to 48 s.", "r²SCAN single point with band energies (10 atoms, 576 k-points, bands at 432 k-points, spin-polarised): 47 s on 16 vCPUs (AMD EPYC).", "r²SCAN single point with density of states (10 atoms, 144 k-points, 1,152-point k-mesh for the density of states, spin-polarised): 20 s on 16 vCPUs (AMD EPYC).", "r²SCAN+SOC single point with density of states (10 atoms, 144 k-points, 1,152-point k-mesh for the density of states): 72 s on 16 vCPUs (AMD EPYC).", "Together these used 98 vCPU-minutes."]}}